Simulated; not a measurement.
{"formula": "C12H6Li2O4", "space_group": "P2_1/c", "property": "point defect", "of": {"defect": "O vacancy", "site": ["O", "4e", 0.1005, 0.6716, 0.5683]}, "method": {"name": "DD-RSH-CAM supercell at one k-point, with the atoms held where r²SCAN+rVV10 left them after a search in PBEsol, and corrected for its size", "program": "VASP 6.6.1, with our DFT code for the band gap and the permittivities, and pydefect 0.10.1 for the correction", "known_error": "Seven anion vacancies' levels were 0.2 eV from measured ones on average."}, "notes": ["In our tests on nine oxides of Zn, Cd or main-group metals, DD-RSH-CAM's gap was always wider than the measured one, by 0.7 eV on average. So this gap may be too wide, and levels may lie nearer one edge or both than is given.", "The remaining notes are on the crystal's structure and ground state.", "The gap in r²SCAN+rVV10 is typically 20 to 30% too narrow, by our tests."], "caution": "Some of these results are doubtful; see the notes after them.", "values": {"host_band_gap_eV": 4.49, "stable_charges": [2, 1, 0], "transition_levels": [{"charges": "+2/+1", "above_valence_band_eV": 0.43, "below_conduction_band_eV": 4.06}, {"charges": "+1/0", "above_valence_band_eV": 2.4, "below_conduction_band_eV": 2.1}]}, "structure": {"cell": {"a": 10.192, "b": 5.347, "c": 8.355, "beta": 100.76}, "sites": [["Li", "4e", 0.014, 0.1144, 0.147], ["H", "4e", 0.2732, 0.1774, 0.208], ["H", "4e", 0.2979, 0.6449, 0.4416], ["H", "4e", 0.497, 0.0545, 0.1673], ["C", "4e", 0.1401, 0.611, 0.1127], ["C", "4e", 0.2713, 0.5258, 0.0759], ["C", "4e", 0.3281, 0.2032, 0.6391], ["C", "4e", 0.3415, 0.6792, 0.9892], ["C", "4e", 0.4533, 0.2288, 0.1177], ["C", "4e", 0.4711, 0.6146, 0.9668], ["O", "4e", 0.0776, 0.0351, 0.6913], ["O", "4e", 0.1005, 0.6716, 0.5683]], "relaxed_in": "r²SCAN+rVV10", "starting_structure": "a measured one from the Crystallography Open Database"}, "ground_state": {"method": "r²SCAN+rVV10", "program": "our DFT code", "energy_above_hull_meV_per_atom": 140, "magnetic_order": "none"}, "notes_on_the_results": {"notes": ["Charges from +2 to −2 were calculated, in a supercell of 96 atoms whose images lie 9.9 Å apart. There, at one mean-value k-point, away from Γ, VASP relaxed nine defect structures with PBEsol, and then, with r²SCAN+rVV10, the best at each charge that the defect held. A relaxation stops, often at its first step in the second functional, once it is predicted to gain under 4 meV more in the first or 8 meV in the second, and that gain is counted. One that runs out of steps may have up to 50 meV left. The size correction (after Kumagai and Oba) uses a static permittivity of 3.3 to 5.7 by axis. Of two sites it is on the one that is lowest at a charge of 0, by 0.12 eV in PBEsol. Its other charges were started only there, and on another site its levels may differ.", "VASP then ran DD-RSH-CAM on three of the defect's structures and on the perfect cell, with the atoms held. Those are the states that were stable in r²SCAN or might become so, and the hybrid hasn't tested any other charge. The valence-band top is the perfect cell's highest level, moved by r²SCAN's step from its k-point to the true top, and the gap of 4.5 eV is DD-RSH-CAM's by our DFT code. DD-RSH-CAM's share of exact exchange falls from 100% at short range to 31% at long range, which is the inverse of the crystal's electronic permittivity, and is half way between at 0.4 Å.", "As the Fermi level rises through the gap, the defect's charge goes from +2 to +1, then 0. (+2/+1) lies 0.43 eV above the valence-band top and 4.06 eV below the conduction-band bottom. (+1/0) lies 2.40 eV above the valence-band top and 2.10 eV below the conduction-band bottom. No negative state was found to be stable in the gap.", "Counting from the valence-band top, the study from r²SCAN+rVV10's energies, in HSE06's gap of 3.3 eV, has (+1/0) at 1.50 eV. That puts (+1/0) 1.77 eV below HSE06's conduction-band bottom.", "At a charge of 0, its nearest C (at first 1.26 Å away) moves about 0.25 Å inwards. At a charge of +1, with one unpaired electron and 79% of the atoms' spin on one C and one O, its nearest C (at first 1.26 Å away) moves about 0.05 Å outwards. At a charge of +2, its nearest C (at first 1.26 Å away) moves about 0.4 Å outwards.", "At a charge of +2, DD-RSH-CAM leaves a force of 1.8 eV/Å, net of any in the perfect cell, on an atom, so that state might gain up to some tenths of an eV by relaxing.", "The remaining notes are on the crystal's structure and ground state.", "Its volume ends 5% smaller than in the measured structure from which it began."]}, "run_times": {"this_property": ["Our DFT code, r²SCAN DFPT permittivity and Born charges with their ground state (48 atoms, 36 k-points, further k-points of its own for the field's response): 30 s on 16 vCPUs (AMD EPYC).", "Our DFT code, RPA@r²SCAN dielectric matrix at one q-point with its ground state (48 atoms, 2 k-points, 1,866 empty bands, 150 eV screening cutoff): 63 s on 16 vCPUs (AMD EPYC).", "Our DFT code, DD-RSH-CAM single point (48 atoms, 30 k-points): 5.4 min on 16 vCPUs (Intel Xeon).", "Our DFT code, DD-RSH-CAM's screened stand-in single point with band energies (48 atoms, 30 k-points, bands at 3 k-points): 3.3 min on 16 vCPUs (AMD EPYC).", "Our DFT code, r²SCAN single point, 2 runs (48 atoms): 7 s (24 k-points) and 11 s (96 k-points) on 16 vCPUs (AMD EPYC).", "Our DFT code, r²SCAN single point with band energies, 3 runs (48 atoms, 24 k-points): from 14 s (bands at 48 k-points) to 15 s (bands at 74 k-points) on 16 vCPUs (AMD EPYC), summing to 43 s.", "Our DFT code, HSE06 single point with band energies (48 atoms, 30 k-points, bands at 3 k-points): 6.1 min on 16 vCPUs (Intel Xeon).", "Our DFT code, r²SCAN single point with band energies (48 atoms, 50 k-points, bands at 4 k-points): 14 s on 16 vCPUs (Intel Xeon).", "Our DFT code, r²SCAN DFPT Γ-point phonons, permittivity and Born charges with their ground state (48 atoms, 36 k-points, further k-points of its own for the field's response): 3.9 min on 16 vCPUs (Intel Xeon).", "pydefect, finite-size charge corrections, 11 runs: 2 to 4 s each on 4 vCPUs, summing to 33 s.", "Its runs, timed or not, include those on the perfect crystal, and the semilocal search for the defect's structures."]}}